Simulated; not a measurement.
{"film": "amorphous In–Al–Zn oxide (In:Al:Zn = 3:1:2)", "defect": "one added H", "series": "Added H atoms in amorphous In–Al–Zn oxide (In:Al:Zn = 3:1:2), from site to site", "method": "Plane-wave PAW DFT in our DFT code, at the one k-point (¼, ¼, ¼) and at the film's own fixed lattice. r²SCAN found the structures, with the middle of a smooth cutoff at 330 eV in the searches and then at 540 eV. HSE06, DD-PBE0 and HISS are single points at those structures, at 510 eV. DD-PBE0 has 1/ε∞ = 0.274 of exact exchange, by the film's calculated ε∞, and HISS is a double range-separated hybrid. An even number of electrons was relaxed without spin, and then tested for a lower magnetic state in r²SCAN, but in the hybrids only at saddles with a narrow gap. \"HSE06, relaxed\" is no single point, but has each structure converged again in HSE06. At each charge DFT relaxed starting structures about the site, and for a full shell that stayed there a learned potential proposed more. The lowest form at the site was taken, which needn't be the lowest in the cell. Where hops were searched, it then settled, step by step, into any lower minimum that it reaches with its electrons kept, either over less than 0.2 eV or, if that minimum is no hop away, by a way no higher than its lowest hop. Values are for the settled form unless they say otherwise. H was searched throughout one sphere, of radius 3.5 Å about an O, so its forms lie at different places. At +1 it's a hydroxyl. At −1 it was searched as H⁻ on metal, and separately as a hydroxyl beside two electrons that metals trap within 4.2 Å of the H, and a level takes the lower of those in each method unless it says otherwise. That second search mostly began by drawing two metals together as the O between them made way, or by making room for a lone pair on any Sn, Sb or Ge. It had no learned potential, hops or settling, so how fast its form arises is unknown, and charge 0 wasn't started from it. A formation energy has the Fermi level at the conduction edge, counts O from ½O₂ and H from ½H₂ at rest, and has Kumagai and Oba's correction for a charge's images. A level (q/q′) is the Fermi level at which those charges tie. Levels are counted from the same method's conduction edge in the perfect cell, with its atoms at rest, so a negative one is in the gap and a positive one in the band. That edge is at Γ, from a 2×2×2 mesh. Electrons that spread over more than a quarter of the atoms are the band's, and give no value. Atoms' shares and charges, lengths and harmonic wavenumbers are r²SCAN's. A free energy adds the ideal gas and three modes for each atom that comes or goes, and no other change in the film's vibrations or edges. To see whether the glass itself had relaxed, each full shell's form was undone, with any missing O put back in the best of up to 25 holes. A form one hop away wasn't, and may include such a gain. It's the end of one of the lowest few hops, and others may end lower. A metal counts as bonded to O and to H within 2.65 and 2.45 Å for In, 2.35 and 2.2 Å for Al and 2.5 and 2.25 Å for Zn. A bond to O is broken or made if it passes that by 0.15 Å on both sides. Coordinates are in Å from the O, the vacant site, the H or the middle of two H.", "film's_making": "The film is modelled by 6 cubic and periodic cells of 154 atoms, with no surface and no hydrogen of their own. They're fully oxidised (In at +3, Al at +3, Zn at +2), so no cation dopes them, and they have no carriers. A learned potential cooled each from a melt, at 30 K/ps from 1,900 to 700 K, at no pressure. Its cations began mixed at random, and cells so small can't show whether they would separate. r²SCAN relaxed the cells to zero pressure, though a cube keeps a shear stress, mostly of 1 to 2 GPa, and aged them: it put a vacancy (neutral, and +2) or a proton at each O, or a hydride beside each metal atom, relaxed, undid that and relaxed again, and kept forms that were over 0.04 eV lower with no O–O or metal–metal bond. A wider search can still find lower ones. A sputtered or ALD film isn't made so, and its structure may differ.", "known_errors": "A random sample of defects was repeated, across some tens of amorphous oxides of In or Sn with various other cations. At the same structures, 34 r²SCAN levels differed in VASP by 0.03 eV, and 70 formation energies by 0.05 (root mean squares; 2 and 4% of the gap). From each method's conduction edge, 136 levels lay on average 0.53 eV higher in r²SCAN than in the RPA with G₀W₀'s edge, and 0.38 higher in HSE06 (20 and 14% of G₀W₀'s gap). DD-PBE0's and HISS's differed from the RPA's by 2 and 4% of it (root mean squares), though their gaps are 19 and 23% wider. None of those was a one-electron level, or that of a hydroxyl's own search. At 16 sites in ten oxides with other cations than In, Ga and Zn, about 50% more starts were added to r²SCAN's search for a hydroxyl at −1. Fourteen kept their energy within 0.05 eV. One came out 0.09 eV higher, and one 0.74 lower, which lowers its level by about a third of r²SCAN's gap. The following tests are of the same methods in amorphous In–Ga–Zn oxides. At 34 sites r²SCAN's search was repeated with twice the effort and another seed. Of their 60 forms, 49 kept their energy within 0.05 eV. Seven came out lower, by up to 0.4 eV (about 30% of r²SCAN's gap), and four higher, by up to 0.75. Forms in five compositions were relaxed again in cells eight times as large, in r²SCAN at the lower cutoff and with no new search. Some bare vacancies then gave their electrons to the band, and fell by 0.4 to 1.5 eV (30% of r²SCAN's gap or more), so the small cell can hold forms that a film wouldn't. They were all three neutral ones whose filled level lay within 0.3 eV of the conduction edge, three of 13 from there to 0.7, and seven of nine at +1 within 0.6, but none of 13 deeper forms. With electrons kept at the defect, 39 levels moved by 0.05 eV (root mean square; 4% of that gap), and 81 formation energies by 0.06, but 20 others, in which more than five atoms move over 0.5 Å, by 0.18 (15%). Those tests were made before the hydroxyl was searched at −1. With about twice the starts its energy stayed within 0.05 eV at 17 of 24 sites, fell at six, by up to 0.3 eV (about 25% of r²SCAN's gap), and rose at one, by 0.4. A site then also starts from the whole cell's other minima, which lowered about one in eight, by a median of 0.3 eV and up to 1.2. Others may be missed by as much. In cells eight times as large, 20 forms with two electrons trapped beside one H were relaxed again too. Five of the nine whose filled level lay over r²SCAN's conduction edge or within 0.3 eV of it gave them to the band, but none of 11 deeper ones. With their electrons kept, their levels moved by 0.05 eV (root mean square; 3% of r²SCAN's gap). With the hydroxyl, 13 r²SCAN levels differed in VASP by 0.02 eV (2% of the gap), and 11 lay on average 0.57 eV over the RPA's, HSE06's 0.36 over, DD-PBE0's 0.04 under and HISS's 0.06 over (19, 12, 1 and 2% of G₀W₀'s gap). The correction for images puts its whole charge at the H, which by a model of two point charges lowers its level by about 0.02 eV.", "lab_check": "Nothing that this method gives for defects in this film has been checked against measurements. Against six measured amorphous oxides with Sn or Mg, HSE06's gaps were on average 31% too narrow, and HISS's and DD-PBE0's 12 and 15% off (root mean squares). What follows is of the same method in oxides of In, Ga and Zn alone. We found no measured thermodynamic level or formation energy of this defect in an amorphous film, so those and their trends with composition are unchecked. r²SCAN and HSE06 make H a shallow donor in crystalline ZnO, In₂O₃ and β-Ga₂O₃, as H or muonium is observed to be, while DD-PBE0 and HISS put its (+1/−1) level 0.3 eV under β-Ga₂O₃'s conduction edge. In dense amorphous InGaZnO₄ each method makes the lowest H⁺ stabler than the lowest H⁻ up to the conduction edge, in all eight cells, and in HSE06 no neutral atom was stable at any of 58 sites, as measured carriers and muons imply. A hydroxyl beside two trapped electrons, which was searched after that check, is stabler than the cell's lowest H⁺ at the edge in one of them in DD-PBE0 and HISS, and in none in r²SCAN or HSE06. With no bar set, H⁻'s filled level there (at the 50 or so sites where it stood out from the valence band) was on average 27% shallower in HSE06 than a measured state that grows with H but may be OH's, and 3 to 6% deeper in HISS and DD-PBE0. Five of hydrogen's harmonic wavenumbers in crystalline ZnO and In₂O₃ were 5.3% from measured ones in r²SCAN (root mean square, with the stretches' anharmonicity taken out), which just misses our bar of 5%. HSE06's gap of amorphous InGaZnO₄ is 21% under measured ones, and DD-PBE0's and HISS's are 8 to 9% over.", "cell": {"atoms": "In33 Al11 Zn22 O88", "side_Å": 12.41, "film's_density_g/cm³": 5.88}, "site": "cell 6, site 78, an O that was chosen at random, apart from its cell's others", "cell's_gap_eV": {"r²SCAN": 1.39, "HSE06": 2.46, "DD-PBE0": 3.39, "HISS": 3.39, "HSE06, relaxed": 2.51}, "calculated_static_permittivity_in_the_correction": 13.8, "charges": [{"charge": "+1", "starting_structures": "54, of which 9 went to another place or bonding", "hydrogen_is": "a hydroxyl", "hydrogen": [{"nearest_O_Å": 0.99, "next_O_Å": 1.73, "between_those_O_Å": 2.65, "nearest_O's_metals": "In at 2.19 Å (6 O), In at 2.20 Å (6 O)", "Bader_charge_e": 0.59}], "from_the_chosen_site_Å": 3.14, "film's_change": {"furthest_move": "In by 0.35 Å"}, "atoms_within_3.5_Å_xyz": "H 0.00 0.00 0.00; O -0.25 -0.82 -0.49; O -0.37 1.40 0.95; In -1.58 1.59 -0.80; In 0.29 -2.26 1.08; O 0.83 -0.50 2.38; In 1.16 -1.67 -1.95; Al 2.45 -0.33 1.57; O 2.38 -1.67 0.45; In -1.27 0.60 2.62; O 1.58 0.41 -2.58; O -3.04 0.08 -0.48; O 2.77 1.19 0.80; Zn -2.65 -1.80 -0.14; Zn 2.43 1.66 -1.33; O -0.05 2.80 -1.62; In 1.25 2.74 1.43", "H's_wavenumbers_cm⁻¹": [3206, 1151, 878], "formation_energy_eV": {"r²SCAN": -0.83, "HSE06": -0.71, "DD-PBE0": -0.33, "HISS": -0.37, "HSE06, relaxed": -0.68}, "of_which_the_images'_correction_in_r²SCAN_eV": 0.1, "to_add_for_a_free_energy_eV": {"for its H, against 0.05 bar of H₂": {"250 °C": 0.57}}}, {"charge": "0", "searched_without": "any start from the hydroxyl beside trapped electrons, which with one electron may be a form too, and the lowest", "starting_structures": "2, of which 1 trapped their charge elsewhere in the film and 1 gave electrons to the conduction band", "no_form": "r²SCAN found none here, and the hybrids weren't tried."}, {"charge": "−1", "searched_as": "H⁻ on metal", "starting_structures": "45, of which 4 went to another place or bonding and 10 gave electrons to the conduction band", "hydrogen_is": "H on metal", "hydrogen": [{"nearest_O_Å": 2.512, "its_metals": "Zn at 1.71 Å (3 O), In at 1.82 Å (4 O)", "Bader_charge_e": -0.42}], "from_the_chosen_site_Å": 3.1, "film's_change": {"furthest_move": "O by 1.13 Å", "move_over_0.5_Å": "2 O", "bonds_broken": "2 In–O and 1 Zn–O", "bonds_made": "2 In–O"}, "atoms_within_3.5_Å_xyz": "H 0.00 0.00 0.00; Zn 0.42 1.13 -1.21; In -0.37 -1.68 -0.59; O 2.19 0.15 -1.23; Zn -0.79 -0.19 2.40; O 1.28 0.83 2.08; O -2.35 -1.00 -0.78; O -0.85 -2.06 1.55; O -0.03 2.81 -0.29; O -1.33 1.66 2.10; In 2.87 0.27 0.79; O -0.73 1.05 -2.80; O -0.02 -1.76 -2.68; O 2.25 -1.73 1.90; In 0.38 2.91 1.90", "H's_wavenumbers_cm⁻¹": [1579, 1096, 626], "highest_filled_Kohn–Sham_level_with_over_8%_on_H,_where_near_or_over_the_valence_edge_eV": {"HSE06": -2.28, "DD-PBE0": -3.19, "HISS": -3.11}, "formation_energy_eV": {"r²SCAN": 1.02, "HSE06": 0.81, "DD-PBE0": 0.39, "HISS": 0.26, "HSE06, relaxed": 0.79}, "of_which_the_images'_correction_in_r²SCAN_eV": 0.08, "to_add_for_a_free_energy_eV": {"for its H, against 0.05 bar of H₂": {"100 °C": 0.32}}}, {"charge": "−1", "searched_as": "a hydroxyl beside two trapped electrons", "starting_structures": "100, of which 49 gave electrons to the conduction band, 15 went to another place or bonding and 8 trapped their charge elsewhere in the film", "hydrogen_is": "a hydroxyl", "hydrogen": [{"nearest_O_Å": 0.987, "next_O_Å": 1.75, "between_those_O_Å": 2.66, "nearest_O's_metals": "In at 2.17 Å (6 O), In at 2.19 Å (6 O)", "Bader_charge_e": 0.59}], "trapped_electrons": {"of_the_highest_filled_level": "In with 4 O has 17% (and gains 0.57 e), Zn with 4 O has 11% (and gains 0.25 e)", "closest_of_those_metals": "In–Zn at 2.54 Å, against 3.19 in the perfect film"}, "from_the_chosen_site_Å": 3.26, "film's_change": {"furthest_move": "O by 1.05 Å", "move_over_0.5_Å": "2 O, 2 In and 1 Zn", "bonds_broken": "4 In–O and 2 Zn–O", "bonds_made": "3 In–O and 1 Zn–O"}, "atoms_within_3.5_Å_xyz": "H 0.00 0.00 0.00; O -0.21 -0.85 -0.46; O -0.47 1.39 0.96; In -1.73 1.51 -0.77; In 0.18 -2.30 1.10; O 0.68 -0.52 2.43; Al 2.29 -0.36 1.63; In 1.05 -1.80 -1.99; O 2.61 1.10 0.75; O 2.32 -1.79 0.64; In -1.34 0.60 2.66; O 1.55 0.23 -2.64; Zn 2.28 1.59 -1.33; O -3.07 -0.02 -0.29; O -0.27 2.52 -1.86; In 1.13 2.74 1.40; Zn -2.77 -1.88 -0.08", "H's_wavenumbers_cm⁻¹": [3257, 1107, 825], "trapped_electrons'_Kohn–Sham_level_eV": {"r²SCAN": 0.28, "HSE06": -0.05, "DD-PBE0": -0.79, "HISS": -0.32, "HSE06, relaxed": -0.47}, "formation_energy_eV": {"r²SCAN": 0.47, "HSE06": 0.26, "DD-PBE0": -0.08, "HISS": 0.03, "HSE06, relaxed": 0.16}, "of_which_the_images'_correction_in_r²SCAN_eV": 0.03, "relaxed_at_+1,_in_r²SCAN_at_the_lower_cutoff": {"over_the_form_given_at_+1_eV": 0.03, "film's_furthest_atom_from_its_first_place_Å": 0.56}}], "level_(+1/−1)_from_the_conduction_edge_eV": {"r²SCAN": 0.65, "HSE06": 0.48, "DD-PBE0": 0.12, "HISS": 0.2, "HSE06, relaxed": 0.42}, "that_level_with_each_form_at_−1_eV": {"searched as H⁻ on metal": {"r²SCAN": 0.92, "HSE06": 0.76, "DD-PBE0": 0.36, "HISS": 0.31, "HSE06, relaxed": 0.73}, "searched as a hydroxyl beside two trapped electrons": {"r²SCAN": 0.65, "HSE06": 0.48, "DD-PBE0": 0.12, "HISS": 0.2, "HSE06, relaxed": 0.42}}, "stable_charge_at_the_conduction_edge,_before_any_hop": {"r²SCAN": "+1", "HSE06": "+1", "DD-PBE0": "+1", "HISS": "+1", "HSE06, relaxed": "+1"}, "those_methods_agree_on_it": true, "repeats": [{"method": "r²SCAN in VASP 6.6.1, with its usual PAW potentials (In_d, Al, Zn, O and H), at 600 eV and at the same k-point and structures. Where a filled level lies within 0.5 eV of the conduction edge, the lower of a singlet and a triplet is taken. A charged cell's PBEsol start warns of BRMIX, as it begins from neutral atoms. The gases, the alignment, the gap and the edge are VASP's own, the last two from a run at Γ alone.", "cell's_gap_eV": 1.38, "formation_energy_by_charge,_with_the_first_form_at_−1_eV": {"+1": -0.8, "−1": 1.04}, "level_(+1/−1)_with_the_first_form_at_−1,_from_the_conduction_edge_eV": 0.92}], "notes": ["In the second form at −1, in r²SCAN and HSE06, the highest filled level lies over the conduction edge or within 0.3 eV of it, so in a larger cell the band may take its electrons."], "note_on_the_runs": "A run of rough relaxations has up to four, with the time of all and the steps of the longest.", "run_times": ["rough r²SCAN relaxations of a search, in our DFT code, 58 runs (154 to 155 atoms): 81 to 1,791 s each on 4 vCPUs (AMD EPYC, Intel Xeon).", "relaxations with a learned potential, and not DFT, 2 runs (155 atoms): 7 s each on one shared H100.", "r²SCAN relaxation and single point, in our DFT code, 6 runs (154 to 155 atoms): 180 to 449 s each on 8 vCPUs (AMD EPYC, Intel Xeon).", "single points in HSE06, DD-PBE0, HISS, with the search for lower states, in our DFT code, 4 runs (154 to 155 atoms): 41 to 85 s each on one H100.", "HSE06 relaxation and single point, in our DFT code, 4 runs (154 to 155 atoms): 22 to 34 s each on one H100.", "r²SCAN force constants by finite differences, in our DFT code, 3 runs (155 atoms): 151 to 575 s each on 8 vCPUs (AMD EPYC, Intel Xeon).", "the molecule H₂ in each method, in our DFT code (2 atoms): 158 s on 8 vCPUs (AMD EPYC).", "single points in r²SCAN, HSE06, DD-PBE0, HISS, with the search for lower states, in our DFT code (154 atoms): 101 s on one H100.", "single points in HSE06, with the search for lower states, in our DFT code (154 atoms): 36 s on one H100."]}